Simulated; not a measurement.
{"formula": "La12In3Al", "space_group": "P4/mmm", "property": "electric field gradients and quadrupole couplings", "method": {"name": "r²SCAN", "program": "dft", "known_error": "In our tests on 74 crystals, none a known magnet or with a U, 83 quadrupole couplings lay typically 10% from the measured ones, but small ones can be far off, and in four salts with nearly degenerate d orbitals Fe's Mössbauer splittings were mostly 1.6 to 3 times too large."}, "notes": ["The gradients are for atoms at rest. Vzz is the tensor's principal value of largest size. A coupling is the size of eQVzz/h, for the isotope's tabulated quadrupole moment Q (Stone, IAEA, INDC(NDS)-0833, 2021). A site's number counts its element's sites in the structure's order.", "Spin–orbit coupling is left out, which can move the gradients at and beside In. In our tests it moved some heavy elements' by next to nothing, and Bi's in Bi₂Se₃ by over half.", "The gradients are those of the magnetic state, whose order, uneven filling of the orbitals or slight distortion can give a site a gradient or an asymmetry that the structure's symmetry forbids. Where it makes a site's atoms differ, the largest is given. An NQR line leaves out the hyperfine field of that order, which would split it."], "caution": "The crystal's structure or ground state is in some doubt; see the notes after the results.", "values": {"sites": {"La1": {"Vzz_1e21_V_per_m2": 15.9, "asymmetry": 0.0, "isotope": "139La", "quadrupole_coupling_size_MHz": 79.2, "highest_NQR_line_MHz": 17.0}, "La2": {"Vzz_1e21_V_per_m2": 14.9, "asymmetry": 0.0, "isotope": "139La", "quadrupole_coupling_size_MHz": 74.1, "highest_NQR_line_MHz": 15.9}, "La3": {"Vzz_1e21_V_per_m2": 15.4, "asymmetry": 0.0, "isotope": "139La", "quadrupole_coupling_size_MHz": 76.7, "highest_NQR_line_MHz": 16.4}, "La4": {"Vzz_1e21_V_per_m2": 14.9, "asymmetry": 0.05, "isotope": "139La", "quadrupole_coupling_size_MHz": 74.1, "highest_NQR_line_MHz": 15.9}, "La5": {"Vzz_1e21_V_per_m2": 16.0, "asymmetry": 0.05, "isotope": "139La", "quadrupole_coupling_size_MHz": 79.5, "highest_NQR_line_MHz": 17.0}, "In1": {"Vzz_1e21_V_per_m2": 0.59, "asymmetry": 0.0, "isotope": "115In", "quadrupole_coupling_size_MHz": 11.0, "highest_NQR_line_MHz": 1.84}, "In2": {"Vzz_1e21_V_per_m2": 0.55, "asymmetry": 0.0, "isotope": "115In", "quadrupole_coupling_size_MHz": 10.3, "highest_NQR_line_MHz": 1.72}, "Al": {"Vzz_1e21_V_per_m2": -0.3, "asymmetry": 0.0, "Vzz_axis": "along c", "isotope": "27Al", "quadrupole_coupling_size_MHz": 1.05, "highest_NQR_line_MHz": 0.315}}}, "structure": {"cell": {"a": 5.056, "c": 20.231}, "sites": [["La", "1a", 0, 0, 0], ["La", "1b", 0, 0, 0.5], ["La", "2g", 0, 0, 0.2532], ["La", "4i", 0, 0.5, 0.1262], ["La", "4i", 0, 0.5, 0.379], ["In", "1c", 0.5, 0.5, 0], ["In", "2h", 0.5, 0.5, 0.2517], ["Al", "1d", 0.5, 0.5, 0.5]], "relaxed_in": "r²SCAN", "starting_structure": "a calculated one from the Alexandria database"}, "ground_state": {"method": "r²SCAN", "program": "dft", "energy_above_hull_meV_per_atom": 15, "magnetic_order": "ferromagnetic", "kind_of_order_is_decided_in_this_method": false}, "notes_on_the_results": {"notes": ["By Löwdin's projections, Al's p orbital along the axis of Vzz holds 0.78 electrons, and the two across it 0.76 each on average. These counts move charge from anions to cations, so they compare only between sites with like neighbours, and to about 0.03 electron. In our tests an imbalance of under 0.2 electron followed the gradient poorly.", "At La1, La2, La3, La4, La5, In1 and In2, a coarser mesh of k-points may change the gradient by up to a quarter, or by 0.04 × 10²¹ V/m² where it is small.", "The remaining notes are on the crystal's structure and ground state.", "The magnetic order is undecided, since the lowest states are too close to rank with confidence. DFT often gives a metal weak moments that the real one lacks, so this one's may not be real."]}, "run_times": {"this_property": ["r²SCAN single point with electric field gradients, 2 runs (16 atoms, spin-polarised): 65 s (196 k-points) and 1.7 min (392 k-points) on 16 vCPUs (AMD EPYC).", "r²SCAN single point (16 atoms, 484 k-points, spin-polarised): 2.7 min on 16 vCPUs (AMD EPYC).", "Together these used 89 vCPU-minutes."]}}